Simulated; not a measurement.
{"formula": "NbTe2", "space_group": "P-3m1", "property": "magnetic moments under pressure", "method": {"name": "r²SCAN+rVV10, from cells of slightly less and more volume with the shape and atoms relaxed, at 0 K", "program": "dft", "known_error": "In our tests of r²SCAN on three strongly magnetic metals, the net moment's fall with pressure was within 12% of the measured one in two of them, but three times too small in YFe₂, and in 29 crystals whose d ln m/d ln V was 1 or more, another meta-GGA found no magnetic order in half, and typically differed by a factor of two in the rest."}, "notes": ["The values leave out spin–orbit coupling.", "The remaining notes are on the crystal's structure and ground state.", "A real form can lie above another if it is made at high pressure or temperature. DFT can also misrank two forms, as r²SCAN puts rutile above anatase, and hcp Co above bcc."], "caution": "The crystal's structure or ground state is in some doubt; see the notes after the results.", "structure": {"cell": {"a": 3.696, "c": 6.896}, "sites": [["Nb", "1a", 0, 0, 0], ["Te", "2d", "1/3", "2/3", 0.263]], "relaxed_in": "r²SCAN+rVV10", "starting_structure": "a calculated one from the Materials Project"}, "values": {"log_moment_slope_with_log_volume": null, "hydrostatic_bulk_modulus_GPa": null}, "ground_state": {"method": "r²SCAN+rVV10", "program": "dft", "energy_above_hull_meV_per_atom": 33, "magnetic_order": "antiferromagnetic", "kind_of_order_is_decided_in_this_method": false}, "notes_on_the_results": {"notes": ["The moments end in another state, even with no strain, so the numbers that follow may be far off, and don't count as results. With 2% less and more volume (steps of 0.02 in ln V), and the shape and atoms relaxed, in the same magnetic order, the pressure changes by +0.65 and −0.52 GPa, which is a bulk modulus of 29.3 GPa. Each 1% of volume changes a by 0.13% and c by 0.74%. The integral of the spin density's size, which is 0.05 μB per atom, changes by −27.26% when squeezed and by +23.71% when stretched, so d ln m/d ln V is 12.74.", "The remaining notes are on the crystal's structure and ground state.", "The crystal lies 33 meV per atom above another structure of this formula, a measured one (COD 2310357) in space group C2/m.", "The magnetic order is undecided, since the lowest states are too close to rank with confidence. Only some starts reach its moments, and DFT often gives such a metal moments that the real one lacks, so this one's may not be real."]}, "run_times": {"this_property": ["r²SCAN+rVV10 relaxation in a fixed cell, 9 runs (6 atoms, 676 k-points, spin-polarised): from 20 s (3 steps) to 73 s (5 steps) on 16 vCPUs, summing to 5.5 min."]}}